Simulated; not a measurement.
{"series": "added HCl (1/4 for each (1×1) cell), on bare (100) faces of the class: group IV", "what_changes": "the material, and with it the slab's cell and thickness", "about": "These values are gathered from the members' own records, and the series may have further members that aren't given here. A pair of members is compared in the methods that have both. The methods disagree on it if two put it in opposite orders, each by more than any stated margin, and it's otherwise too close to tell if one is within that margin. Signs are counted likewise. A percentage is null where the mean size is within the margin. Agreement between methods doesn't show that they're right.", "quantities": [{"quantity": "the mean energy of HCl(g) → HCl(surface, split or whole), in eV", "methods_and_checks": ["r²SCAN+rVV10, on the lowest structures that a search on learned potentials and DFT's relaxations found. A mean or a change counts from the starting surface. RPBE, rev-vdW-DF2 and HSE06 are single points on the r²SCAN+rVV10 structures and lattice, and of those only rev-vdW-DF2 has dispersion. The cell keeps the untreated lattice, so a modified layer can be strained. Energies have no zero-point, thermal or spin–orbit terms, and none is a barrier. Against measurements, r²SCAN+rVV10 overbound atoms on metals by a mean 12% of their bonds (28% for halogens), where RPBE erred by 5%, and its shifts of levels were off by 38%. Both missed our marks. No binding energy was checked on a semiconductor."], "members": [{"member": "bare Ge(100), with buckled dimers (p(2×2)), at 1.6 per nm²", "note": "The added atoms lie on the surface, and break none of its back bonds. Still whole: 0 of the 2 HCl.", "r²SCAN+rVV10": -1.97, "RPBE": -1.3, "rev-vdW-DF2": -1.59, "HSE06": -1.77}, {"member": "bare Si(100), with buckled dimers (p(2×2)), at 1.7 per nm²", "note": "The added atoms lie on the surface, and break none of its back bonds. Still whole: 0 of the 2 HCl.", "r²SCAN+rVV10": -2.96, "RPBE": -2.35, "rev-vdW-DF2": -2.69, "HSE06": -2.78}, {"member": "bare Si₀.₅Ge₀.₅(100), with buckled dimers (p(2×2)), at 1.6 per nm²", "note": "The added atoms lie on the surface, and break none of its back bonds. Still whole: 0 of the 2 HCl.", "r²SCAN+rVV10": -2.47, "RPBE": -1.81, "rev-vdW-DF2": -2.14, "HSE06": -2.27}, {"member": "bare diamond(100), with symmetric dimers (2×1), at 4.0 per nm²", "note": "The added atoms lie on the surface, and break none of its back bonds. Still whole: 0 of the 4 HCl.", "r²SCAN+rVV10": -3.47, "RPBE": -2.73, "rev-vdW-DF2": -3.3, "HSE06": -3.27}], "agreement": {"margin": 0.03, "all methods": {"on_each_member's_sign": {"agree": 4, "disagree": 0}, "on_each_pair's_order": {"agree": 6, "disagree": 0}}, "RPBE against r²SCAN+rVV10": {"on_each_member's_sign": {"agree": 4, "disagree": 0}, "on_each_pair's_order": {"agree": 6, "disagree": 0}, "mean_difference": 0.67, "mean_absolute_difference_as_percent_of_the_mean_size": 24.7, "mean_absolute_difference_in_changes_between_members_as_percent_of_their_mean_size": 8.0}, "rev-vdW-DF2 against r²SCAN+rVV10": {"on_each_member's_sign": {"agree": 4, "disagree": 0}, "on_each_pair's_order": {"agree": 6, "disagree": 0}, "mean_difference": 0.288, "mean_absolute_difference_as_percent_of_the_mean_size": 10.6, "mean_absolute_difference_in_changes_between_members_as_percent_of_their_mean_size": 13.8}, "HSE06 against r²SCAN+rVV10": {"on_each_member's_sign": {"agree": 4, "disagree": 0}, "on_each_pair's_order": {"agree": 6, "disagree": 0}, "mean_difference": 0.195, "mean_absolute_difference_as_percent_of_the_mean_size": 7.2, "mean_absolute_difference_in_changes_between_members_as_percent_of_their_mean_size": 1.2}}}, {"quantity": "the rise of the vacuum level over the slab's inside, in eV", "methods_and_checks": ["r²SCAN+rVV10, on the lowest structures that a search on learned potentials and DFT's relaxations found. A mean or a change counts from the starting surface. RPBE, rev-vdW-DF2 and HSE06 are single points on the r²SCAN+rVV10 structures and lattice, and of those only rev-vdW-DF2 has dispersion. The cell keeps the untreated lattice, so a modified layer can be strained. Energies have no zero-point, thermal or spin–orbit terms, and none is a barrier. Against measurements, r²SCAN+rVV10 overbound atoms on metals by a mean 12% of their bonds (28% for halogens), where RPBE erred by 5%, and its shifts of levels were off by 38%. Both missed our marks. No binding energy was checked on a semiconductor."], "members": [{"member": "bare Ge(100), with buckled dimers (p(2×2)), at 1.6 per nm²", "r²SCAN+rVV10": 0.5, "RPBE": 0.55, "rev-vdW-DF2": 0.55, "HSE06": 0.56}, {"member": "bare Si(100), with buckled dimers (p(2×2)), at 1.7 per nm²", "r²SCAN+rVV10": 0.15, "RPBE": 0.19, "rev-vdW-DF2": 0.19, "HSE06": 0.19}, {"member": "bare Si₀.₅Ge₀.₅(100), with buckled dimers (p(2×2)), at 1.6 per nm²", "r²SCAN+rVV10": 0.26, "RPBE": 0.3, "rev-vdW-DF2": 0.3, "HSE06": 0.31}, {"member": "bare diamond(100), with symmetric dimers (2×1), at 4.0 per nm²", "r²SCAN+rVV10": -0.27, "RPBE": -0.34, "rev-vdW-DF2": -0.43, "HSE06": -0.31}], "agreement": {"margin": 0.03, "all methods": {"on_each_member's_sign": {"agree": 4, "disagree": 0}, "on_each_pair's_order": {"agree": 6, "disagree": 0}}, "RPBE against r²SCAN+rVV10": {"on_each_member's_sign": {"agree": 4, "disagree": 0}, "on_each_pair's_order": {"agree": 6, "disagree": 0}, "mean_difference": 0.015, "mean_absolute_difference_as_percent_of_the_mean_size": 16.9, "mean_absolute_difference_in_changes_between_members_as_percent_of_their_mean_size": 14.9}, "rev-vdW-DF2 against r²SCAN+rVV10": {"on_each_member's_sign": {"agree": 4, "disagree": 0}, "on_each_pair's_order": {"agree": 6, "disagree": 0}, "mean_difference": -0.0075, "mean_absolute_difference_as_percent_of_the_mean_size": 24.6, "mean_absolute_difference_in_changes_between_members_as_percent_of_their_mean_size": 26.0}, "HSE06 against r²SCAN+rVV10": {"on_each_member's_sign": {"agree": 4, "disagree": 0}, "on_each_pair's_order": {"agree": 6, "disagree": 0}, "mean_difference": 0.0275, "mean_absolute_difference_as_percent_of_the_mean_size": 16.1, "mean_absolute_difference_in_changes_between_members_as_percent_of_their_mean_size": 12.8}}}]}